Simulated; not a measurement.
{"formula": "La5Sb3", "space_group": "P6_3/mcm", "property": "relaxed structure and formation energy", "method": {"name": "r²SCAN+rVV10", "program": "dft", "known_error": "On compounds with a large volume per atom in our tests, it missed measured formation enthalpies by 0.06 eV per atom and volumes by 1.7% on average. Its competing phases and elements may have used one too. Put on one zero, their energies agreed within 0.13 meV per atom in nine of ten, but about one magnetic run in fifty ended in another state."}, "notes": ["A learned potential took the relaxation's first steps, and DFT finished it. No distortion of lower symmetry was looked for, except any that an order of spins or orbitals brings, so the crystal may be unstable against one.", "The values with spin–orbit coupling rest on a further run, with no atom moved and the spins started along c. All the others leave it out.", "The hull is built from a list of measured and predicted phases of these elements, in the same method. Most of those were relaxed by a learned potential and then loosely by DFT, which in a few left the potential's cell as it was.", "The states at the Fermi level are averaged over about 0.1 eV.", "A label such as La1 counts that element's sites, in the structure's order.", "The formation energy is relative to double hcp La and rhombohedral Sb."], "caution": "Some of these results are doubtful; see the notes after them.", "structure": {"cell": {"a": 9.542, "c": 6.631}, "sites": [["La", "4d", "1/3", "2/3", 0], ["La", "6g", 0.2549, 0, 0.25], ["Sb", "6g", 0.6167, 0, 0.25]], "relaxed_in": "r²SCAN+rVV10", "before_relaxation": {"source": "a calculated one from the Materials Project", "space_group": "P6_3/mcm", "cell": {"a": 9.588, "c": 6.675}, "sites": [["La", "4d", "1/3", "2/3", 0], ["La", "6g", 0.2548, 0, 0.25], ["Sb", "6g", 0.6175, 0, 0.25]]}}, "values": {"formation_energy_eV_per_atom": -1.187, "energy_above_hull_meV_per_atom": 12, "cohesive_energy_eV_per_atom": 4.88, "band_gap_eV": 0.0, "states_at_fermi_level_per_eV_per_atom": 0.81, "unenhanced_sommerfeld_coefficient_mJ_per_K2_per_mol_of_atoms": 1.91, "density_g_per_cm3": 6.73, "volume_Å3_per_atom": 32.68, "magnetic_order": "ferromagnetic", "kind_of_order_is_decided_in_this_method": false, "net_moment_μB_per_formula_unit": 1.67, "formation_energy_with_spin_orbit_eV_per_atom": -1.19, "band_gap_with_spin_orbit_eV": 0.0, "states_at_fermi_level_with_spin_orbit_per_eV_per_atom": 0.82, "dimensions_of_bonding": 3, "is_polar": false, "nearest_neighbours_Å": {"La–Sb": 3.22, "La–La": 3.32}, "neighbours": {"La1": "8 La (2 at 3.32 and 6 at 3.98 Å) and 6 Sb at 3.40 Å", "La2": "5 Sb (2 at 3.22, 1 at 3.45 and 2 at 3.53 Å) and 10 La (4 at 3.98, 4 at 4.11 and 2 at 4.21 Å)", "Sb": "9 La at 3.22 to 3.53 Å"}, "shortest_distances_of_other_pairs_Å": {"Sb–Sb": 3.99}, "lowest_mixture_of_other_formulas": [{"formula": "La2Sb", "space_group": "I4/mmm", "share_of_atoms": 0.562, "formation_energy_eV_per_atom": -1.091, "structure_is_from": "the Materials Project"}, {"formula": "La4Sb3", "space_group": "I-43d", "share_of_atoms": 0.438, "formation_energy_eV_per_atom": -1.338, "structure_is_from": "the Materials Project"}], "energy_above_that_mixture_meV_per_atom": 12}, "measured": ["The measured enthalpy of formation is −1.106 ± 0.022 eV per atom, at 300 K, by direct synthesis calorimetry, taken here to be of the form with space group P6_3/mcm (Borzone et al., Journal of the Less-Common Metals, 1979).", "A measured enthalpy of formation is usually for about 298 K, and from the elements in their standard states. It includes zero-point motion and the heat that the compound and its elements take up from 0 K, which a calculated formation energy leaves out.", "Measured: formation enthalpy -853.7 kJ/mol (300 K, direct-reaction isoperibol calorimetry).", "Measured: formation enthalpy -853.7 kJ/mol, or -1.106 eV/atom (300 K, direct-reaction isoperibol calorimetry)."], "notes_on_the_results": {"notes": ["Learned potentials relaxed some other structures of this formula and put them higher, and DFT didn't calculate them, so one may still be lower. The nearest is in space group Pnma, and is estimated to lie about 20 meV per atom higher.", "The relaxed crystal is itself among the listed phases, one from the Materials Project, and the Materials Project or the COD lists a sample in its space group.", "The magnetic order is undecided, since the lowest states are too close to rank with confidence. DFT often gives a metal weak moments that the real one lacks, so this one's may not be real."]}, "run_times": {"relaxation_and_ground_state": ["r²SCAN+rVV10 single point, 15 runs: from 16 s (16 atoms, 96 k-points, light settings) to 7.8 min (32 atoms, 48 k-points, spin-polarised, light settings) on 4 vCPUs, summing to 38 min.", "r²SCAN+rVV10 single point (32 atoms, 144 k-points, spin-polarised): 7 s on one H100 GPU.", "r²SCAN+rVV10 relaxation, 2 runs (16 atoms, 96 k-points, spin-polarised, 5 steps): 2.1 to 2.3 min each on 4 vCPUs (Intel Xeon 6975P-C).", "r²SCAN+rVV10 single point, 2 runs (32 atoms, 48 k-points, spin-polarised, light settings): 25 to 51 min each on 4 vCPUs (Intel Xeon).", "r²SCAN+rVV10 single point with band energies (16 atoms, 288 k-points, bands at 68 k-points, spin-polarised): 57 s on 16 vCPUs (AMD EPYC).", "r²SCAN+rVV10 single point with density of states (16 atoms, 45 k-points, 360-point k-mesh for the density of states, spin-polarised): 4 s on one H100 GPU.", "r²SCAN+rVV10+SOC single point with density of states (16 atoms, 45 k-points, 360-point k-mesh for the density of states): 5.4 min on 16 vCPUs (AMD EPYC).", "Together these used 9.5 vCPU-hours and 10 s of an H100."]}}